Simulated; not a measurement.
{"formula": "C11H13BrO", "space_group": "P2_1", "property": "Bader charges", "method": {"name": "r²SCAN+rVV10, with Bader's analysis of the density", "program": "our DFT code", "known_error": "In our tests on over 100 crystals, our DFT code's and VASP's mean charges of an element differed by 0.01 e in the median, and by about 0.3 e at most, in perchlorates, where our DFT code's match a calculation with all the electrons."}, "notes": ["Sites are numbered by element in the order of the structure's list, and are given only where an element's atoms differ by 0.05 e or more.", "A Bader charge is not an oxidation state: in a salt it's usually smaller, and in an alloy it also counts how the atoms share the space.", "Our own script averages the atoms' charges, and gives any maximum of the density on a bond between two like atoms of a non-metal or metalloid to those atoms.", "The remaining notes are on the crystal's structure and ground state.", "In a crystal of molecules, the gap in r²SCAN+rVV10 was typically 35 to 45% narrower than by G₀W₀ in our tests."], "values": {"mean_charges_e": {"C": 0.02, "H": 0.09, "O": -1.19, "Br": -0.11}, "charges_of_unlike_sites_e": {"C1": -0.02, "C2": -0.03, "C3": 0.54, "C4": -0.05, "C5": 0.0, "C6": 0.01, "C7": -0.13, "C8": 0.02, "C9": -0.04, "C10": -0.09, "C11": -0.02, "H1": 0.63, "H2": 0.06, "H3": 0.02, "H4": 0.08, "H5": 0.07, "H6": 0.01, "H7": 0.03, "H8": 0.04, "H9": 0.08, "H10": 0.03, "H11": 0.03, "H12": 0.02, "H13": 0.01}, "mean_basin_volumes_Å3": {"C": 10.4, "H": 6.3, "O": 15.1, "Br": 36.9}}, "structure": {"cell": {"a": 9.036, "b": 5.007, "c": 11.499, "beta": 106.26}, "sites": [["C", "2a", 0.0321, 0, 0.2568], ["C", "2a", 0.0385, 0.1307, 0.1515], ["C", "2a", 0.0865, 0.5823, 0.6802], ["C", "2a", 0.1338, 0.7897, 0.3004], ["C", "2a", 0.1407, 0.0511, 0.0876], ["C", "2a", 0.217, 0.3754, 0.7008], ["C", "2a", 0.2365, 0.8354, 0.1308], ["C", "2a", 0.2364, 0.7062, 0.2375], ["C", "2a", 0.3445, 0.4568, 0.6479], ["C", "2a", 0.3678, 0.3332, 0.5518], ["C", "2a", 0.4429, 0.6851, 0.7085], ["H", "2a", 0.0059, 0.45, 0.5131], ["H", "2a", 0.037, 0.7991, 0.8812], ["H", "2a", 0.1347, 0.7747, 0.7174], ["H", "2a", 0.1352, 0.6891, 0.3844], ["H", "2a", 0.1455, 0.1575, 0.0066], ["H", "2a", 0.1661, 0.1865, 0.6611], ["H", "2a", 0.2632, 0.3447, 0.7987], ["H", "2a", 0.2939, 0.1713, 0.5067], ["H", "2a", 0.3146, 0.5425, 0.2711], ["H", "2a", 0.3804, 0.8748, 0.6918], ["H", "2a", 0.4617, 0.3925, 0.5157], ["H", "2a", 0.4813, 0.6587, 0.8068], ["H", "2a", 0.4557, 0.2039, 0.3246], ["O", "2a", 0.0193, 0.6246, 0.5536], ["Br", "2a", 0.3717, 0.7098, 0.042]], "relaxed_in": "r²SCAN+rVV10", "starting_structure": "a measured one from the Crystallography Open Database"}, "ground_state": {"method": "r²SCAN+rVV10", "program": "our DFT code", "energy_above_hull_meV_per_atom": 168, "magnetic_order": "none"}, "notes_on_the_results": {"notes": ["The remaining notes are on the crystal's structure and ground state.", "Its volume ends 6% smaller than in the measured structure from which it began. The calculation leaves out thermal and zero-point expansion."]}, "run_times": {"this_property": ["Our DFT code, r²SCAN+rVV10 single point with Bader charges (52 atoms, 80 k-points): 28 s on 16 vCPUs (AMD EPYC)."]}}